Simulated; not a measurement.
{"formula": "LaMgRh4", "space_group": "F-43m", "property": "orbital make-up of the electronic states", "method": {"name": "r²SCAN, with Löwdin's projections of the states", "program": "our DFT code", "known_error": "In our tests on 61 crystals, our DFT code and VASP agreed within 0.05 eV on a centre and 1 point on a share nine times in ten, but another choice of orbitals often changes a share by 10 to 60% of itself, and typically moves a centre by 0.1 eV, or by 0.3 for an early metal's d and 0.7 for a metal's p."}, "notes": ["Our DFT code projects the states on free atoms' orbitals, made orthogonal by Löwdin's method, and our own script averages over energy, so counts and shares are approximate.", "A shell's centre is the mean energy of the middle 80% of its filled states, over all its element's atoms, and its marks are the means around their 10% and 90% points. Its count includes its share of the bonds, so a formally empty shell has one too.", "Energies are from the Fermi level, and states are counted down to −12 eV, or −17 for La 5d. A shell may have gaps between its marks, so its centre is a mean and needn't be a level. Weight in a distant band can pull a mark far out, and the centre too.", "Densities of states are of both spins, and are converged to about 5%, except beside narrow peaks and in dips. Those at the Fermi level are averaged over about 0.1 eV, so beside a steep edge they take in its tail.", "The rest of the states lies in shells that aren't named, such as most elements' outer s, or in no orbital, as between the atoms. Most metals' empty p shells aren't projected on, so their neighbours' counts and shares take in part of that weight.", "The d shell of La is wide enough to take in part of the neighbours' states, so its weight in the filled states and at the Fermi level can be too high.", "The f shell of La is empty in the free atom, so its count is mixed in from other states, and its weight in the filled states and at the Fermi level depends much on the projection."], "structure": {"cell": {"a": 7.499}, "sites": [["La", "4a", 0, 0, 0], ["Mg", "4c", 0.25, 0.25, 0.25], ["Rh", "16e", 0.6243, 0.6243, 0.6243]], "relaxed_in": "r²SCAN", "starting_structure": "a calculated one from the Alexandria database"}, "values": {"filled_shells": {"La 5d": {"electrons_per_atom": 2.4, "centre_eV": -2.5, "lower_mark_eV": -4.4, "upper_mark_eV": -0.8}, "La 4f": {"electrons_per_atom": 0.2, "centre_eV": -1.75, "lower_mark_eV": -3.7, "upper_mark_eV": -0.4}, "Rh 4d": {"electrons_per_atom": 8.3, "centre_eV": -2.28, "lower_mark_eV": -4.2, "upper_mark_eV": -0.5}}, "states_at_the_fermi_level_per_eV_per_atom": 0.8, "mean_states_per_eV_per_atom_in_ranges_from_the_fermi_level": {"−1.5 to 0 eV": 1.48, "−0.3 to 0 eV": 1.21, "0 to 0.3 eV": 0.69, "0 to 1.5 eV": 0.56}, "shares_at_the_fermi_level_percent": {"Rh 4d": 81, "La 5d": 10, "La 4f": 1, "the rest": 8}, "states_at_the_fermi_level_per_eV_per_atom_of_its_element": {"La 5d": 0.46, "La 4f": 0.047, "Rh 4d": 0.97}}, "ground_state": {"method": "r²SCAN", "program": "our DFT code", "energy_above_hull_meV_per_atom": 66, "magnetic_order": "none"}, "notes_on_the_results": {"notes": ["Within 1.5 eV of the Fermi level the density of states, per eV and atom and averaged over about 0.1 eV, is highest (2.63) at −0.70 eV. It stays above half of that from −1.13 to −0.53 eV. Within 1.5 eV of the Fermi level it is lowest (0.30) at the upper end of that range."]}, "run_times": {"this_property": ["Our DFT code, r²SCAN single point with density of states (6 atoms, 8×8×8 k-mesh, 15×15×15 k-mesh for the density of states): 33 s on 4 vCPUs (Intel Xeon)."]}}